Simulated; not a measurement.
{"formula": "Co3Al2Si3O12", "space_group": "Ia-3d", "property": "a first look at the mean thermal expansion and, from orthorhombic up, each axis's", "method": {"name": "quasi-harmonic phonons in a learned potential, starting from the crystal as relaxed in r²SCAN+U (U = 2.3 eV on Co)", "program": "the learned potential PET-OMat", "settings": {"potential": "PET-OMat"}, "run_in": "PET-OMat", "by_quantity": ["bulk modulus: PET-OMat, Reuss's bound at 300 K, on a structure that the potential relaxed and DFT didn't", "Grüneisen parameter, linear thermal expansion: PET-OMat, quasi-harmonic to first order, on a structure that the potential relaxed and DFT didn't, at 300 K", "heat capacity: PET-OMat, quasi-harmonic to first order, at constant pressure, on a structure that the potential relaxed and DFT didn't, at 300 K", "mean linear thermal expansion: PET-OMat, quasi-harmonic to first order, on a structure that the potential relaxed and DFT didn't"], "in_general": "The potential, not DFT, relaxes the crystal, whose phonons are calculated with it pulled and pushed. Grüneisen's relation gives the expansion, at the volume of 0 K. A potential's phonons can change erratically with strain. Which axis expands most is often wrong. The potential gives the forces and stresses. Our own scripts relax the crystal and take its compliance and force constants by finite differences, phonopy interpolates those, and the scripts sum over the modes.", "caveats": ["This first-order formula was chosen here over the full quasi-harmonic one because it matched measured expansions better, and this crystal may have been among those compared."]}, "structure": {"cell": {"a": 11.456}, "sites": [["Co", "24c", 0.125, 0, 0.25], ["Al", "16a", 0, 0, 0], ["Si", "24d", 0.375, 0, 0.25], ["O", "96h", 0.0339, 0.0514, 0.6528]], "relaxed_in": "r²SCAN+U (U = 2.3 eV on Co)", "starting_structure": "a measured one from the Crystallography Open Database"}, "values": {"mean_linear_thermal_expansion_at_300_K_by_a_learned_potential_in_10⁻⁶/K": 13.2, "mean_linear_thermal_expansion_from_300_to_1000_K_by_a_learned_potential_in_10⁻⁶/K": 14.9, "mean_Grüneisen_parameter_at_300_K_by_a_learned_potential": 2.18, "thermal_pressure_coefficient_at_300_K_by_a_learned_potential_in_MPa/K": 6.4, "Reuss_bulk_modulus_at_300_K_by_a_learned_potential_in_GPa": "156.6 (and 168.4 at 0 K without vibrations)", "heat_capacity_at_constant_pressure_at_300_K_by_a_learned_potential_in_J/(K·mol_of_atoms)": 17.7, "thermal_expansion_along_a_at_300_K_by_a_learned_potential_in_10⁻⁶/K": 13.2, "thermal_expansion_along_b_at_300_K_by_a_learned_potential_in_10⁻⁶/K": 13.2, "thermal_expansion_along_c_at_300_K_by_a_learned_potential_in_10⁻⁶/K": 13.2}, "notes_on_the_results": {"notes": ["Thermal expansion, quasi-harmonic to first order, in the learned potential PET-OMat, which learned PBE. The potential itself relaxed the crystal, to 9.68 Å³ per atom, and every value here is for that structure, which DFT didn't relax. The phonons are on a dense mesh, with the crystal pulled and pushed a little. It leaves out electrons, spins, defects, melting and other changes of phase, and any anharmonicity beyond the modes' shift with strain. PET-OMat learned the oxides and fluorides of Co with a Hubbard U. PET-OMat takes no spins as input, and learned mostly from parallel ones.", "At 300 K the mean linear coefficient is 13.2 × 10⁻⁶/K. The mean coefficient is 8.0 at 100 K, 11.5 at 200 K, 14.1 at 400 K, 14.7 at 500 K, 15.3 at 700 K and 15.6 at 1000 K, and averages 14.9 from 300 to 1000 K. The modes and the stiffness are kept as at 0 K, so a real crystal's coefficient usually rises further when hot.", "At 300 K the coefficient is the mean Grüneisen parameter, 2.18, times the heat capacity, 2.93 J/(K cm³), over three times the bulk modulus, 161.9 GPa by Reuss's bound, all at the volume that zero-point motion gives at 0 K. The first two multiply to the thermal pressure coefficient, by which the pressure rises at fixed volume: 6.40 MPa/K.", "The lowest third of the modes, at 177 cm⁻¹ on average and with 44% of their kinetic energy on Co, have a Grüneisen parameter of 3.56, and add 9.7 × 10⁻⁶/K to the mean coefficient. For the middle third (392 cm⁻¹, 70% on O) those are 1.12 and 2.4, and for the highest (750 cm⁻¹, 69% on O) 0.93 and 1.0.", "Zero-point motion changes the static crystal's volume by +0.97%, and warming to 300 K by a further +0.80%. That takes the bulk modulus from the static crystal's 168.4 GPa to 156.6. The heat capacity at 300 K is 17.2 J/(K·mol of atoms) at constant volume, and 17.7 at constant pressure."]}, "run_times": {"this_calculation": ["The learned potential PET-OMat, relaxation (80 atoms): 21 s on 4 vCPUs (AMD EPYC).", "The learned potential PET-OMat, relaxation, and quasi-harmonic phonons in supercells (80-atom unit cell): 2.9 min on 16 vCPUs (AMD EPYC).", "Together these used 48 vCPU-minutes."]}}